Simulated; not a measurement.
{"formula": "YBiTe3", "space_group": "P2_1/m", "property": "band gap", "method": {"name": "HSE06, without phonons or spin–orbit coupling, but for the values that name the coupling", "program": "dft", "known_error": "In our tests on 56 compounds of Tl, Pb or Bi, HSE06 without spin–orbit coupling missed the measured gap by 0.5 eV on average, and was usually too wide."}, "notes": ["HSE06's band edges were sought on its k-mesh, at points where the ground state's bands lie at or near their edges, and where its own levels pointed to a narrower gap. So a place that symmetry doesn't fix is usually taken from those bands, and is only rough.", "The change that spin–orbit coupling makes to the gap is from HSE06 made self-consistent with it.", "The gap with the coupling is the one to compare with measurement.", "In our tests on 16 gaps under 4 eV, HSE06 with the coupling was 0.2 eV narrower than measured on average, and it can be 1 eV narrower in an ionic crystal.", "Coordinates of k are in the reciprocal axes of the conventional cell.", "The remaining notes are on the crystal's structure and ground state.", "The ground state's two gaps alone don't show whether spin–orbit coupling has inverted the bands."], "caution": "The crystal's structure or ground state is in some doubt; see the notes after the results.", "values": {"band_gap_eV": 1.5, "gap_type": "indirect", "valence_top_at": "near k = (0.03, 0.06, −0.5)", "conduction_bottom_at": "near k = (0.25, 0, −0.22)", "least_direct_gap_eV": 1.64, "least_direct_gap_at": "Γ", "band_gap_with_spin_orbit_eV": 0.47, "least_direct_gap_with_spin_orbit_eV": 0.77}, "structure": {"cell": {"a": 7.573, "b": 4.362, "c": 11.111, "beta": 101.67}, "sites": [["Y", "2e", 0.2341, 0.25, 0.4897], ["Bi", "2e", 0.3564, 0.25, 0.8558], ["Te", "2e", 0.5407, 0.25, 0.3454], ["Te", "2e", 0.7558, 0.25, 0.9869], ["Te", "2e", 0.9704, 0.25, 0.6698]], "relaxed_in": "r²SCAN+rVV10", "starting_structure": "a calculated one from the Alexandria database"}, "ground_state": {"method": "r²SCAN+rVV10", "program": "dft", "energy_above_hull_meV_per_atom": 32, "band_gap_eV": 1.23, "band_gap_with_spin_orbit_eV": 0.34, "magnetic_order": "none"}, "notes_on_the_results": {"notes": ["At their nearest, the two edges' k-points lie 0.28 Å⁻¹ apart.", "The remaining notes are on the crystal's structure and ground state.", "Another structure of this formula, one from the Materials Project in space group R3m, lies 6 meV per atom below the crystal."]}, "run_times": {"this_property": ["HSE06 single point with band energies, 3 runs (10 atoms): from 25 s (30 k-points, bands at 7 k-points) to 34 s (50 k-points, bands at 8 k-points) on 16 vCPUs (AMD EPYC), summing to 86 s.", "HSE06+SOC single point with band energies (10 atoms, 30 k-points, bands at 3 k-points): 2.3 min on 32 vCPUs (AMD EPYC).", "Together these used 97 vCPU-minutes."]}}